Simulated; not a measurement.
{"material": "amorphous Ge₃₄Ga₂₄Se₄₂", "nominal_atomic_percent": {"Ga": 24.0, "Ge": 34.0, "Se": 42.0}, "how_its_cells_were_made": "A learned potential (a NEP) cooled 6 melts of about 100 atoms (starting temperature 1200 K) at 0.7 K/ps, under 0.3 GPa, and another, PET-MAD, annealed them. VASP, in r²SCAN+rVV10 without spin, then relaxed each glass's atoms and volume at 0 K. The melts were cooled under a load, which was chosen to bring six trial glasses near their measured densities. So fast a quench leaves more disorder than a real glass has, and the composition may really crystallise or unmix.", "cell": "Number 2 of 6. One cell's values scatter about the glass's.", "atoms_in_the_cell": {"Ga": 24, "Ge": 34, "Se": 42}, "structure": {"method": "A learned potential's quench, last relaxed in r²SCAN+rVV10 by our DFT code.", "cubic_cell_side_angstrom": 13.513, "positions_angstrom": {"Ga": [[3.02, 0.34, 12.52], [13.47, 3.26, 9.53], [11.37, 7.88, 10.49], [8.84, 1.38, 8.75], [7.94, 9.34, 12.48], [5.56, 8.6, 3.32], [7.83, 1.55, 12.8], [5.05, 2.99, 0.93], [6.04, 4.0, 8.08], [2.54, 5.41, 7.85], [2.63, 12.66, 8.57], [1.2, 3.64, 5.22], [7.92, 11.6, 8.02], [0.99, 3.66, 13.48], [5.87, 1.01, 6.78], [0.89, 6.62, 11.18], [9.4, 7.99, 5.22], [13.1, 7.29, 4.28], [7.66, 7.91, 8.72], [0.78, 10.65, 11.36], [2.01, 13.14, 4.42], [8.94, 11.89, 1.19], [7.04, 6.04, 0.22], [9.15, 0.33, 4.6]], "Ge": [[12.71, 10.76, 8.11], [4.61, 10.37, 6.19], [11.26, 3.98, 3.65], [8.16, 8.49, 3.01], [2.17, 9.84, 5.77], [1.92, 7.79, 4.53], [2.27, 9.66, 13.0], [7.2, 5.07, 11.44], [9.17, 4.04, 4.94], [3.3, 6.25, 5.71], [9.73, 4.28, 11.16], [2.03, 10.22, 1.82], [7.03, 12.86, 0.01], [11.88, 12.62, 2.22], [1.13, 9.27, 7.89], [3.51, 12.06, 2.56], [0.8, 6.97, 8.78], [0.41, 11.36, 4.97], [10.93, 5.66, 1.86], [9.98, 2.89, 7.09], [11.23, 4.19, 9.05], [10.94, 4.11, 13.4], [13.23, 10.51, 2.73], [3.23, 8.23, 2.58], [4.59, 12.56, 0.33], [5.92, 11.36, 9.56], [8.21, 2.28, 3.37], [0.56, 0.9, 10.25], [5.21, 7.1, 11.25], [3.02, 6.49, 0.93], [2.91, 7.44, 12.19], [11.99, 1.53, 3.45], [7.77, 6.02, 5.38], [11.56, 11.22, 5.97]], "Se": [[6.03, 1.51, 2.62], [11.2, 0.96, 5.86], [9.6, 1.81, 11.11], [12.0, 10.33, 10.43], [8.94, 2.91, 1.05], [10.86, 12.8, 0.08], [0.89, 1.78, 3.72], [5.9, 2.92, 12.16], [3.08, 1.01, 10.13], [12.55, 2.35, 0.19], [3.73, 13.18, 6.47], [12.68, 5.02, 5.31], [11.83, 6.58, 8.42], [0.24, 13.08, 8.19], [6.42, 1.58, 9.08], [1.59, 3.12, 7.59], [8.45, 6.13, 2.27], [7.71, 11.52, 11.49], [5.1, 5.28, 1.66], [5.88, 3.16, 5.87], [1.5, 4.22, 11.18], [0.99, 5.43, 1.49], [0.62, 13.0, 12.26], [8.77, 9.41, 7.26], [4.35, 5.03, 9.38], [7.97, 5.61, 7.94], [9.31, 9.47, 0.96], [9.82, 11.8, 3.47], [11.73, 8.64, 5.8], [9.86, 12.76, 8.74], [3.2, 4.38, 4.24], [2.75, 2.13, 0.68], [12.4, 7.03, 12.4], [4.25, 10.78, 12.29], [2.52, 10.44, 9.55], [5.54, 8.8, 9.38], [6.05, 8.3, 13.44], [7.35, 12.84, 5.89], [8.93, 7.76, 10.86], [5.3, 7.69, 5.72], [11.87, 7.79, 2.32], [5.36, 11.06, 3.83]]}}, "density": {"method": "The volume that VASP's r²SCAN+rVV10 gave after the learned potential's quench.", "known_error": "It was about 4% under the measured density in 32 chalcogenide glasses and films.", "g_per_cm3": 5.02}, "thermal_conductivity": {"method": "Calculated by the harmonic theory of Allen and Feldman, in r²SCAN+rVV10 without spin, by our plane-wave PAW DFT code. That relaxed the cell's atoms again at its volume, to 0.003 eV/Å, and found its force constants by perturbation theory, at 420 eV and Γ. They were interpolated to 4×4×4 wavevectors. The long-ranged forces of the Born charges are left out in this cell, and the levels there are smeared by 0.05 eV. A mode's diffusivity sums its couplings to the others by the heat flux, and we gave that sum's delta function a Gaussian's standard deviation of 0.51 meV, which is four spacings of the lower half of the modes. The modes have Bose–Einstein statistics, and the structure is frozen at every temperature. Anharmonicity, the long free paths of sound waves, any electrons' heat and a film's interfaces are left out.", "known_error": "It usually reads low, and it failed its check on changes. For about 35 chalcogenide glasses and films at room temperature, it gave a median of about 0.75 of the measured value, and 0.6 to 1.15 for eight in ten. Most bulk selenides read about 0.7, as did Ge₂Sb₂Te₅, the best-measured film, while one laboratory's films and two Te-rich glasses mostly read high. It followed the changes among bulk Ge–Ga–Se glasses, but among like tellurides it did worse than assuming none. Other temperatures are unchecked, and many such glasses soften or crystallise below 600 K.", "at_300_k_w_per_m_k": 0.261, "along_x_y_and_z_at_300_k_w_per_m_k": [0.249, 0.262, 0.273], "by_temperature_w_per_m_k": {"100 K": 0.224, "150 K": 0.245, "200 K": 0.254, "250 K": 0.259, "300 K": 0.261, "400 K": 0.264, "500 K": 0.265, "600 K": 0.266}, "notes_on_the_results": {"cautions": ["Its response to a field was very uneven, or off by over 10% by the program's estimate, so it was run again without the field."]}}, "run_times": ["r²SCAN+rVV10 relaxation, perturbation theory with a field and Allen–Feldman sums in our DFT code (100 atoms): 2,806 s on 16 vCPUs (AMD EPYC).", "r²SCAN+rVV10 relaxation, perturbation theory and Allen–Feldman sums in our DFT code (100 atoms): 2,696 s on 16 vCPUs (AMD EPYC)."]}